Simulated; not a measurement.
{"material": "amorphous P₀.₉Ta₀.₁O₂.₅ on GaN", "family": "amorphous insulators on GaN and silicon carbide", "design": {"channel": "GaN", "host": "P", "guest": "Ta", "share": 0.1, "nitrogen": 0}, "what": "one cell of amorphous P₀.₉Ta₀.₁O₂.₅", "formula": "Ta3O75P27", "method": "Quenched from the melt with the learned potential PET-MAD, which also gave the vibrations, and relaxed with its cell in r²SCAN (our DFT code). The gap with vibrations is from one snapshot, so its difference from the gap at rest is noisy. A gap is at Γ. It passes over one filled level for every 20 anions, and up to as many empty ones that are spread over fewer than ten atoms. The optical permittivity is from r²SCAN in VASP.", "check_against_measurements": {"summary": "Barriers for holes were compared with 18 photoemission values from three groups, mostly of simple oxides on GaN. A change of insulator within one group's values was 0.63 eV off, against 1.03 eV for predicting no change, but among the metal oxides alone it was hardly better than predicting no change. Barriers for electrons failed the same check (1.6 eV off, no better than no change), and oxynitrides, the interface's own dipole and the other properties are unchecked.", "properties": {"barrier for holes": {"bar": "missed, with an error in a change of 0.63 eV, where 0.5 was allowed and predicting no change gives 1.03", "least_change_taken_as_resolved": "0.65 eV"}}, "failed": {"barrier for electrons": "an error in a change of 1.63 eV, against a bar of 0.50 and 1.60 for predicting no change"}}, "known_limit": "Against 12 measured cases on GaN and SiC, ten of this method's conduction edges were within about 0.8 eV, as often high as low. MgO's was about 3 eV too low, and that of an oxide of Al and Ti 1.5 eV too high. So a change in the barrier for electrons between insulators was no better than predicting none.", "caveats": ["By our own rule, a cell is partly crystallised if its cations' strongest Bragg peak is over half a perfect crystal's. Glassy ones have 0.15 to 0.4 of it, and some lie between.", "The hybrid's gaps of these glasses can miss those of real films by about 2 eV either way. Silica's is 9.9 eV against a measured 8.9 (Afanas'ev and Stesmans, 2000), and MgO's barriers on GaN are 2.3 eV for holes and 0.1 for electrons, against a measured 1.2 and 2.8 (Supardan and colleagues, 2019)."], "quench_ps": 13.8, "partly_crystallised": false, "density_g_cm3": 2.15, "optical_permittivity_zz": 2.04, "gap_ev": {"r2scan": 3.815, "hse06": 4.909, "dielectric_dependent_pbe0": 7.991, "dielectric_dependent_pbe0_with_vibrations": 8.306}, "cations": {"P": {"anions_around": 4.0, "median_bond_angstrom": 1.569}, "Ta": {"anions_around": 6.333, "median_bond_angstrom": 2.016}}, "largest_force_left_ev_angstrom": 0.485, "structure_from_learned_potential": {"lattice_angstrom": [[12.977, 0.0, 0.0], [0.0, 12.977, 0.0], [0.0, 0.0, 12.977]], "sites_fractional": [["O", 0.7707, 0.4492, 0.7618], ["P", 0.1766, 0.3429, 0.8976], ["P", 0.5802, 0.8057, 0.6667], ["O", 0.2049, 0.5407, 0.1407], ["P", 0.6856, 0.3131, 0.3631], ["P", 0.036, 0.052, 0.3517], ["O", 0.3978, 0.2291, 0.0894], ["O", 0.5566, 0.9102, 0.595], ["O", 0.1931, 0.2119, 0.673], ["O", 0.6993, 0.4563, 0.5709], ["O", 0.3018, 0.5767, 0.9702], ["O", 0.2191, 0.0468, 0.7728], ["O", 0.0168, 0.8534, 0.1852], ["Ta", 0.3232, 0.3049, 0.6885], ["O", 0.6957, 0.284, 0.0624], ["O", 0.8017, 0.8581, 0.4752], ["P", 0.0155, 0.2593, 0.2616], ["P", 0.3899, 0.1029, 0.077], ["P", 0.7457, 0.9182, 0.7458], ["P", 0.5665, 0.971, 0.0771], ["O", 0.039, 0.8964, 0.5601], ["O", 0.2884, 0.3973, 0.5814], ["O", 0.5132, 0.0801, 0.0843], ["O", 0.9463, 0.9679, 0.3351], ["O", 0.4604, 0.8015, 0.6888], ["P", 0.6696, 0.15, 0.4403], ["P", 0.4959, 0.4086, 0.848], ["O", 0.9089, 0.3021, 0.2118], ["O", 0.7189, 0.0211, 0.811], ["O", 0.8055, 0.3305, 0.3757], ["O", 0.0493, 0.0721, 0.6684], ["O", 0.395, 0.9854, 0.6768], ["O", 0.1088, 0.257, 0.2015], ["O", 0.6066, 0.8448, 0.4222], ["O", 0.4271, 0.3823, 0.4368], ["P", 0.3388, 0.3291, 0.4846], ["O", 0.2856, 0.7683, 0.996], ["P", 0.2477, 0.5007, 0.0469], ["P", 0.7183, 0.9209, 0.2361], ["O", 0.6668, 0.8141, 0.2426], ["O", 0.5836, 0.0723, 0.46], ["O", 0.1916, 0.0352, 0.5762], ["O", 0.3817, 0.2426, 0.5686], ["Ta", 0.37, 0.0477, 0.8157], ["P", 0.7468, 0.2202, 0.9848], ["O", 0.6568, 0.2653, 0.4787], ["O", 0.3717, 0.8689, 0.5162], ["O", 0.7631, 0.0926, 0.4839], ["O", 0.7316, 0.7028, 0.3862], ["P", 0.8365, 0.751, 0.43], ["O", 0.3717, 0.1812, 0.77], ["O", 0.3273, 0.0541, 0.1542], ["O", 0.4404, 0.6612, 0.0836], ["O", 0.7813, 0.2941, 0.884], ["O", 0.2336, 0.7737, 0.7976], ["P", 0.3104, 0.7963, 0.8754], ["O", 0.026, 0.0733, 0.4737], ["P", 0.1692, 0.0993, 0.6804], ["P", 0.9344, 0.8743, 0.2558], ["O", 0.8941, 0.7835, 0.3245], ["O", 0.1716, 0.4408, 0.9727], ["O", 0.7371, 0.9594, 0.6345], ["P", 0.3715, 0.6773, 0.9982], ["O", 0.3672, 0.0903, 0.9612], ["O", 0.4852, 0.5134, 0.8838], ["O", 0.5428, 0.6827, 0.3268], ["O", 0.6305, 0.977, 0.9721], ["O", 0.4474, 0.3736, 0.7468], ["O", 0.3563, 0.9059, 0.8731], ["O", 0.8366, 0.8653, 0.7804], ["P", 0.7768, 0.4032, 0.633], ["O", 0.6822, 0.1904, 0.3248], ["P", 0.4268, 0.8959, 0.6089], ["O", 0.4505, 0.3236, 0.9331], ["O", 0.6352, 0.7241, 0.6144], ["O", 0.8766, 0.4922, 0.2846], ["O", 0.998, 0.3405, 0.3557], ["O", 0.6604, 0.987, 0.1547], ["O", 0.3407, 0.414, 0.0679], ["O", 0.7192, 0.9788, 0.335], ["O", 0.637, 0.855, 0.7622], ["O", 0.7129, 0.2935, 0.6966], ["O", 0.4079, 0.7152, 0.8856], ["P", 0.3631, 0.3122, 0.0123], ["P", 0.6275, 0.0551, 0.8795], ["P", 0.7192, 0.3495, 0.8005], ["O", 0.2546, 0.2861, 0.4208], ["O", 0.1371, 0.026, 0.3142], ["O", 0.6109, 0.3675, 0.8497], ["O", 0.8292, 0.9089, 0.1935], ["O", 0.6241, 0.3878, 0.3103], ["O", 0.5036, 0.8803, 0.0885], ["O", 0.2406, 0.3741, 0.8035], ["P", 0.0702, 0.0029, 0.5636], ["P", 0.6259, 0.752, 0.3485], ["O", 0.8808, 0.3707, 0.6081], ["O", 0.8212, 0.1374, 0.9951], ["P", 0.892, 0.3845, 0.3057], ["O", 0.0808, 0.2878, 0.8876], ["Ta", 0.6882, 0.9506, 0.4916], ["O", 0.9782, 0.1516, 0.3104], ["O", 0.2624, 0.2729, 0.9634], ["O", 0.5263, 0.0424, 0.8247], ["O", 0.6422, 0.1649, 0.9145], ["O", 0.8947, 0.6841, 0.4961]]}, "structure_after_r2scan": {"lattice_angstrom": [[11.617, 1.122, 0.186], [1.122, 13.261, 0.976], [0.186, 0.976, 13.112]], "sites_fractional": [["O", 0.7657, 0.4395, 0.7198], ["P", 0.1128, 0.377, 0.8315], ["P", 0.6371, 0.7937, 0.7063], ["O", 0.058, 0.4992, 0.0661], ["P", 0.6853, 0.3064, 0.3727], ["P", 0.0978, 0.054, 0.3568], ["O", 0.3586, 0.2453, 0.0534], ["O", 0.6104, 0.8876, 0.6203], ["O", 0.1507, 0.2291, 0.6515], ["O", 0.714, 0.4371, 0.5267], ["O", 0.1833, 0.6147, 0.9517], ["O", 0.18, 0.0736, 0.7884], ["O", 0.0953, 0.8965, 0.1799], ["Ta", 0.2957, 0.2987, 0.6386], ["O", 0.5932, 0.2954, 0.0163], ["O", 0.883, 0.8508, 0.494], ["P", 0.0759, 0.277, 0.258], ["P", 0.3637, 0.1201, 0.074], ["P", 0.7985, 0.9058, 0.7708], ["P", 0.5827, 0.9754, 0.09], ["O", 0.0596, 0.913, 0.5853], ["O", 0.2795, 0.3559, 0.5027], ["O", 0.5035, 0.0861, 0.0781], ["O", 0.997, 0.9966, 0.324], ["O", 0.5121, 0.7862, 0.758], ["P", 0.6883, 0.137, 0.4546], ["P", 0.4321, 0.4211, 0.782], ["O", 0.9473, 0.3241, 0.2084], ["O", 0.7354, 0.016, 0.8097], ["O", 0.8224, 0.3065, 0.3697], ["O", 0.0151, 0.0938, 0.6549], ["O", 0.3859, 0.959, 0.7333], ["O", 0.1746, 0.2997, 0.1953], ["O", 0.6783, 0.816, 0.4607], ["O", 0.4427, 0.2608, 0.3898], ["P", 0.337, 0.2462, 0.4493], ["O", 0.1498, 0.8057, 0.9429], ["P", 0.1419, 0.5072, 0.9839], ["P", 0.755, 0.9239, 0.2593], ["O", 0.7356, 0.8116, 0.2753], ["O", 0.6032, 0.0632, 0.488], ["O", 0.1993, 0.0457, 0.6001], ["O", 0.3728, 0.1897, 0.5661], ["Ta", 0.3499, 0.0556, 0.832], ["P", 0.6922, 0.2317, 0.9731], ["O", 0.6695, 0.2475, 0.4913], ["O", 0.3608, 0.8313, 0.6096], ["O", 0.803, 0.0683, 0.4891], ["O", 0.8583, 0.6986, 0.4148], ["P", 0.9553, 0.7566, 0.4509], ["O", 0.353, 0.1795, 0.757], ["O", 0.2997, 0.085, 0.1634], ["O", 0.1608, 0.6837, 0.1267], ["O", 0.7478, 0.3043, 0.8762], ["O", 0.3038, 0.8002, 0.7997], ["P", 0.2792, 0.8219, 0.9114], ["O", 0.0424, 0.0865, 0.4636], ["P", 0.1383, 0.1192, 0.6799], ["P", 0.0073, 0.9038, 0.2593], ["O", 0.0031, 0.8062, 0.3405], ["O", 0.1115, 0.4849, 0.8749], ["O", 0.8011, 0.9366, 0.6542], ["P", 0.1972, 0.6997, 0.0213], ["O", 0.3327, 0.1006, 0.9668], ["O", 0.3677, 0.5223, 0.7927], ["O", 0.6585, 0.6571, 0.3759], ["O", 0.6684, 0.9854, 0.992], ["O", 0.4189, 0.3665, 0.69], ["O", 0.3104, 0.9206, 0.9293], ["O", 0.905, 0.8656, 0.8267], ["P", 0.7878, 0.3776, 0.6093], ["O", 0.687, 0.1916, 0.338], ["P", 0.391, 0.8475, 0.7102], ["O", 0.405, 0.3362, 0.8824], ["O", 0.7042, 0.6983, 0.6809], ["O", 0.861, 0.4893, 0.2968], ["O", 0.0304, 0.3311, 0.3581], ["O", 0.6689, 0.9869, 0.1758], ["O", 0.2701, 0.4322, 0.0066], ["O", 0.7378, 0.9736, 0.3535], ["O", 0.6959, 0.8402, 0.7947], ["O", 0.7024, 0.293, 0.6873], ["O", 0.3297, 0.7224, 0.9906], ["P", 0.3104, 0.3285, 0.9657], ["P", 0.6369, 0.0511, 0.8838], ["P", 0.6953, 0.3598, 0.7737], ["O", 0.2363, 0.2081, 0.4143], ["O", 0.2125, 0.9921, 0.3634], ["O", 0.568, 0.4117, 0.7978], ["O", 0.8771, 0.9286, 0.2092], ["O", 0.6104, 0.3956, 0.3228], ["O", 0.5265, 0.8868, 0.1023], ["O", 0.1905, 0.3848, 0.7365], ["P", 0.0753, 0.0186, 0.5705], ["P", 0.7237, 0.7358, 0.3884], ["O", 0.9075, 0.3232, 0.6056], ["O", 0.7864, 0.1562, 0.0233], ["P", 0.9031, 0.3802, 0.3079], ["O", 0.002, 0.343, 0.8351], ["Ta", 0.73, 0.9298, 0.5182], ["O", 0.0658, 0.1584, 0.2838], ["O", 0.2014, 0.3004, 0.9205], ["O", 0.5225, 0.0266, 0.8536], ["O", 0.6275, 0.1652, 0.8887], ["O", 0.0455, 0.6893, 0.512]]}, "run_times": ["r²SCAN and HSE06 on the channel's crystal in our DFT code (4 atoms): 11 s on 16 vCPUs (Intel Xeon).", "melt, quench and vibrations of the glass with PET-MAD, 6 runs (105 atoms): 2,203 to 3,036 s each on 4 vCPUs (AMD EPYC).", "r²SCAN relaxation of the glass in our DFT code, 6 runs (105 atoms): 554 to 1,867 s each on 16 vCPUs (AMD EPYC, Intel Xeon).", "levels of the glass in our DFT code, once with HSE06 and twice with dielectric-dependent PBE0, 6 runs (105 atoms): 266 to 428 s each on 16 vCPUs (AMD EPYC).", "melt and quench of the insulator on the channel with PET-MAD, 10 runs (289 atoms): 848 to 1,522 s each on 16 vCPUs (AMD EPYC, Intel Xeon).", "r²SCAN relaxation of the stack in our DFT code, 10 runs (379 atoms): 625 to 2,402 s each on 16 vCPUs (AMD EPYC, Intel Xeon)."]}